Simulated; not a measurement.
{"formula": "GeS2", "space_group": "P4_2/nmc", "property": "point defect", "of": {"defect": "Al on Ge's site"}, "method": {"name": "HSE06 supercell at one k-point, with the atoms held where r²SCAN+rVV10 left them after a search in PBEsol, and corrected for its size", "program": "VASP 6.6.1, with our DFT code for the band gap and the permittivities, and pydefect 0.10.1 for the correction", "known_error": "Only two deep acceptors' levels were checked, which were 0.06 and 0.13 eV deeper than measured; it binds localised holes less deeply than our study in r²SCAN, by up to 2 eV in the widest gaps."}, "notes": ["Charges from +1 to −1 were calculated, in a supercell of 48 atoms whose images lie 9.8 Å apart. There, at one mean-value k-point, away from Γ, VASP relaxed eight defect structures with PBEsol, and then, with r²SCAN+rVV10, the best at each charge that the defect held. A relaxation stops, often at its first step in the second functional, once it is predicted to gain under 4 meV more in the first or 8 meV in the second, and that gain is counted. One that runs out of steps may have up to 50 meV left. The size correction (after Kumagai and Oba) uses a static permittivity of 5.2 to 10.1 by axis.", "Only the nearest neighbours are listed, so longer bonds may be left out.", "The remaining notes are on the crystal's structure and ground state.", "A real form can lie above another if it is made at high pressure or temperature. DFT can also misrank two forms, as r²SCAN puts rutile above anatase, and hcp Co above bcc.", "The gap in r²SCAN+rVV10 is typically 20 to 30% too narrow, by our tests."], "caution": "The crystal's structure or ground state is in some doubt; see the notes after the results.", "structure": {"origin_choice": 2, "cell": {"a": 3.476, "c": 11.006}, "sites": [["Ge", "2a", 0.75, 0.25, 0.75], ["S", "4d", 0.25, 0.25, 0.1221]], "relaxed_in": "r²SCAN+rVV10", "starting_structure": "a calculated one from the Materials Project"}, "values": {"host_band_gap_eV": 2.26, "stable_charges": [0, -1], "further_charges_may_be_stable": true, "transition_levels": [{"charges": "0/-1", "above_valence_band_eV": 0.54, "below_conduction_band_eV": 1.72}]}, "ground_state": {"method": "r²SCAN+rVV10", "program": "our DFT code", "energy_above_hull_meV_per_atom": 26, "magnetic_order": "none"}, "notes_on_the_results": {"notes": ["VASP then ran HSE06 on three of the defect's structures and on the perfect cell, with the atoms held. Those are the states that were stable in r²SCAN or might become so, and the hybrid hasn't tested any other charge. The valence-band top is the perfect cell's highest level, moved by r²SCAN's step from its k-point to the true top, and the gap of 2.3 eV is HSE06's by our DFT code.", "As the Fermi level rises through the gap, the defect's charge goes from 0 to −1. (0/−1) lies 0.54 eV above the valence-band top and 1.72 eV below the conduction-band bottom. No positive state was found to be stable in the gap (but no starting structure put a second hole into the first one's distortion).", "Counting from the valence-band top, the study from r²SCAN+rVV10's energies, in the same gap, has (0/−1) at 0.78 eV. That study's energy at a charge of 0 isn't plain r²SCAN's, whose self-interaction tends to spread a carrier. The trapped hole's energy is taken from its orbital, as calculated in the same structure without that carrier.", "At a charge of −1, it has 4 S at 2.26 Å, where Ge had 4 S at 2.24 Å. At a charge of 0, with one unpaired electron and 72% of the atoms' spin on three S, it has 4 S at 2.24 to 2.32 Å, where Ge had 4 S at 2.24 Å.", "With self-interaction taken out, the study in r²SCAN traps a hole 0.78 eV from the valence-band top, at a charge of 0. Methods can differ by half an eV or more on such a carrier, even on one structure.", "The remaining notes are on the crystal's structure and ground state.", "The crystal lies 26 meV per atom above another structure of this formula, a measured one (COD 1528803) in space group I-42d, whose strongest bonds, judged by their lengths, form a three-dimensional network."]}, "run_times": {"this_property": ["Our DFT code, r²SCAN single point, 2 runs (6 atoms): 6 s (64 k-points) and 7 s (288 k-points) on 4 vCPUs (AMD EPYC).", "Our DFT code, r²SCAN single point with band energies, 2 runs (6 atoms, 64 k-points): 7 s (bands at 21 k-points) and 8 s (bands at 67 k-points) on 4 vCPUs (AMD EPYC).", "Our DFT code, HSE06 single point with band energies (6 atoms, 98 k-points, bands at 4 k-points): 30 s on 16 vCPUs (AMD EPYC).", "Our DFT code, r²SCAN single point with band energies (6 atoms, 144 k-points, bands at 4 k-points): 6 s on 4 vCPUs (AMD EPYC).", "Our DFT code, r²SCAN DFPT Γ-point phonons, permittivity and Born charges with their ground state (6 atoms, 128 k-points, 432-point k-mesh for the density and further k-points of its own for the field's response): 29 s on 16 vCPUs (AMD EPYC).", "pydefect, finite-size charge corrections, 15 runs: 2 to 5 s each on 4 vCPUs (AMD EPYC), summing to 43 s.", "Its runs, timed or not, include those on the perfect crystal, and the semilocal search for the defect's structures."]}}